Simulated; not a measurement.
{"film": "amorphous In–Zn oxide (In:Zn = 1:5)", "defect": "one added H", "series": "Added H atoms in amorphous In–Zn oxide (In:Zn = 1:5), from site to site", "method": "Plane-wave PAW DFT in our DFT code, at the one k-point (¼, ¼, ¼) and at the film's own fixed lattice. r²SCAN found the structures, with the middle of a smooth cutoff at 330 eV in the searches and then at 540 eV. HSE06, DD-PBE0 and HISS are single points at those structures, at 510 eV. DD-PBE0 has 1/ε∞ = 0.253 of exact exchange, by the film's calculated ε∞, and HISS is a double range-separated hybrid. An even number of electrons was relaxed without spin, and then tested for a lower magnetic state in r²SCAN, but in the hybrids only at saddles with a narrow gap. \"HSE06, relaxed\" is no single point, but has each structure converged again in HSE06. At each charge DFT relaxed starting structures about the site, and for a full shell that stayed there a learned potential proposed more. The lowest form at the site was taken, which needn't be the lowest in the cell. Where hops were searched, it then settled, step by step, into any lower minimum that it reaches with its electrons kept, either over less than 0.2 eV or, if that minimum is no hop away, by a way no higher than its lowest hop. Values are for the settled form unless they say otherwise. H was searched throughout one sphere, of radius 3.5 Å about an O, so its forms lie at different places. At +1 it's a hydroxyl. At −1 it was searched as H⁻ on metal, and separately as a hydroxyl beside two electrons that metals trap within 4.2 Å of the H, and a level takes the lower of those in each method unless it says otherwise. That second search mostly began by drawing two metals together as the O between them made way. It had no learned potential, hops or settling, so how fast its form arises is unknown, and charge 0 wasn't started from it. A formation energy has the Fermi level at the conduction edge, counts O from ½O₂ and H from ½H₂ at rest, and has Kumagai and Oba's correction for a charge's images. A level (q/q′) is the Fermi level at which those charges tie. Levels are counted from the same method's conduction edge in the perfect cell, with its atoms at rest, so a negative one is in the gap and a positive one in the band. That edge is at Γ, from a 2×2×2 mesh. Electrons that spread over more than a quarter of the atoms are the band's, and give no value. Atoms' shares and charges, lengths and harmonic wavenumbers are r²SCAN's. A free energy adds the ideal gas and three modes for each atom that comes or goes, and no other change in the film's vibrations or edges. To see whether the glass itself had relaxed, each full shell's form was undone, with any missing O put back in the best of up to 25 holes. A form one hop away wasn't, and may include such a gain. It's the end of one of the lowest few hops, and others may end lower. In, Ga and Zn count as bonded to O within 2.65, 2.35 and 2.5 Å, and to H within 2.45, 2.2 and 2.25. A bond to O is broken or made if it passes that by 0.15 Å on both sides. Coordinates are in Å from the O, the vacant site, the H or the middle of two H.", "film's_making": "The film is modelled by 6 cubic, periodic and stoichiometric cells of 150 atoms, with no surface and no hydrogen of their own. A learned potential cooled each from a melt, at 30 K/ps from 1,900 to 700 K, at no pressure. Most compositions were cooled more slowly, but those like this one then tend to crystallise. 2 more of this film's cells were dropped for beginning to crystallise. r²SCAN relaxed the cells to zero pressure, though a cube keeps a shear stress of about 1 GPa, and aged them: it put a vacancy (neutral, and +2) or a proton at each O, or a hydride beside each metal atom, relaxed, undid that and relaxed again, and kept any form that was over 0.04 eV lower with no O–O or metal–metal bond. A wider search can still find lower ones. A sputtered or ALD film isn't made so, and its structure may differ.", "known_errors": "At 34 sites r²SCAN's search was repeated with twice the effort and another seed. Of their 60 forms, 49 kept their energy within 0.05 eV. Seven came out lower, by up to 0.4 eV (about 30% of r²SCAN's gap), and four higher, by up to 0.75. Forms in five compositions were relaxed again in cells eight times as large, in r²SCAN at the lower cutoff and with no new search. Some bare vacancies then gave their electrons to the band, and fell by 0.4 to 1.5 eV (30% of r²SCAN's gap or more), so the small cell can hold forms that a film wouldn't. They were all three neutral ones whose filled level lay within 0.3 eV of the conduction edge, three of 13 from there to 0.7, and seven of nine at +1 within 0.6, but none of 13 deeper forms. With electrons kept at the defect, 39 levels moved by 0.05 eV (root mean square; 4% of that gap), and 81 formation energies by 0.06, but 20 others, in which more than five atoms move over 0.5 Å, by 0.18 (15%). At the same structures, 16 r²SCAN levels differed in VASP by 0.04 eV, and 40 formation energies by 0.07 (root mean squares; 3 and 5% of the gap). From each method's conduction edge, 29 levels lay on average 0.57 eV higher in r²SCAN than in the RPA with G₀W₀'s edge, and 0.40 higher in HSE06 (19 and 14% of G₀W₀'s gap). DD-PBE0's and HISS's differed from the RPA's by 2 and 5% of it (root mean squares), though their gaps are 17% wider. Those tests were made before the hydroxyl was searched at −1. With about twice the starts its energy stayed within 0.05 eV at 17 of 24 sites, fell at six, by up to 0.3 eV (about 25% of r²SCAN's gap), and rose at one, by 0.4. A site then also starts from the whole cell's other minima, which lowered about one in eight, by a median of 0.3 eV and up to 1.2. Others may be missed by as much. In cells eight times as large, 20 forms with two electrons trapped beside one H were relaxed again too. Five of the nine whose filled level lay over r²SCAN's conduction edge or within 0.3 eV of it gave them to the band, but none of 11 deeper ones. With their electrons kept, their levels moved by 0.05 eV (root mean square; 3% of r²SCAN's gap). With the hydroxyl, 13 r²SCAN levels differed in VASP by 0.02 eV (2% of the gap), and 11 lay on average 0.57 eV over the RPA's, HSE06's 0.36 over, DD-PBE0's 0.04 under and HISS's 0.06 over (19, 12, 1 and 2% of G₀W₀'s gap). The correction for images puts its whole charge at the H, which by a model of two point charges lowers its level by about 0.02 eV.", "lab_check": "We found no measured thermodynamic level or formation energy of this defect in an amorphous film, so those and their trends with composition are unchecked. r²SCAN and HSE06 make H a shallow donor in crystalline ZnO, In₂O₃ and β-Ga₂O₃, as H or muonium is observed to be, while DD-PBE0 and HISS put its (+1/−1) level 0.3 eV under β-Ga₂O₃'s conduction edge. In dense amorphous InGaZnO₄ each method makes the lowest H⁺ stabler than the lowest H⁻ up to the conduction edge, in all eight cells, and in HSE06 no neutral atom was stable at any of 58 sites, as measured carriers and muons imply. A hydroxyl beside two trapped electrons, which was searched after that check, is stabler than the cell's lowest H⁺ at the edge in one of them in DD-PBE0 and HISS, and in none in r²SCAN or HSE06. With no bar set, H⁻'s filled level there (at the 50 or so sites where it stood out from the valence band) was on average 27% shallower in HSE06 than a measured state that grows with H but may be OH's, and 3 to 6% deeper in HISS and DD-PBE0. Five of hydrogen's harmonic wavenumbers in crystalline ZnO and In₂O₃ were 5.3% from measured ones in r²SCAN (root mean square, with the stretches' anharmonicity taken out), which just misses our bar of 5%. HSE06's gap of amorphous InGaZnO₄ is 21% under measured ones, and DD-PBE0's and HISS's are 8 to 9% over.", "cell": {"atoms": "In12 Zn60 O78", "side_Å": 12.31, "film's_density_g/cm³": 5.92}, "site": "cell 1, site 148, an O that was chosen at random, apart from its cell's others", "cell's_gap_eV": {"r²SCAN": 0.92, "HSE06": 2.04, "DD-PBE0": 2.76, "HISS": 2.92, "HSE06, relaxed": 2.07}, "calculated_static_permittivity_in_the_correction": 12.1, "charges": [{"charge": "+1", "starting_structures": "51, of which 15 went to another place or bonding", "hydrogen_is": "a hydroxyl", "hydrogen": [{"nearest_O_Å": 0.969, "next_O_Å": 2.07, "between_those_O_Å": 2.98, "nearest_O's_metals": "Zn at 1.97 Å (5 O), Zn at 2.05 Å (5 O), Zn at 2.09 Å (5 O)", "Bader_charge_e": 0.57}], "from_the_chosen_site_Å": 3.54, "film's_change": {"furthest_move": "Zn by 1.40 Å", "move_over_0.5_Å": "5 Zn and 3 O", "bonds_broken": "1 In–O and 5 Zn–O", "bonds_made": "1 In–O and 3 Zn–O"}, "atoms_within_3.5_Å_xyz": "H 0.00 0.00 0.00; O -0.34 0.78 -0.46; O 0.52 -1.13 1.66; Zn -1.31 -1.76 1.07; Zn 1.31 0.54 2.12; Zn 0.38 2.48 0.42; Zn -0.08 0.92 -2.41; Zn -2.37 1.16 -0.15; O 1.59 -0.83 -2.00; O -2.26 -0.11 1.46; Zn -0.05 -2.16 -1.68; O 2.23 1.64 0.60; Zn 2.08 -1.99 0.76; In 2.87 0.52 -1.07; O 0.06 1.98 2.53; O -1.82 -2.64 -0.58; O -0.77 -0.77 -3.10; O -1.56 3.05 0.21; O 1.16 -3.26 -0.44", "H's_wavenumbers_cm⁻¹": [3618, 870, 727], "formation_energy_eV": {"r²SCAN": -1.37, "HSE06": -1.22, "DD-PBE0": -0.92, "HISS": -0.99, "HSE06, relaxed": -1.2}, "of_which_the_images'_correction_in_r²SCAN_eV": 0.09}, {"charge": "0", "searched_without": "any start from the hydroxyl beside trapped electrons, which with one electron may be a form too, and the lowest", "starting_structures": "2, of which 1 trapped their charge elsewhere in the film and 1 gave electrons to the conduction band", "no_form": "r²SCAN found none here, and the hybrids weren't tried."}, {"charge": "−1", "searched_as": "H⁻ on metal", "starting_structures": "45, of which 17 gave electrons to the conduction band and 5 went to another place or bonding", "hydrogen_is": "H on metal", "hydrogen": [{"nearest_O_Å": 2.54, "its_metals": "Zn at 1.64 Å (3 O), Zn at 1.71 Å (3 O)", "Bader_charge_e": -0.42}], "from_the_chosen_site_Å": 2.98, "film's_change": {"furthest_move": "O by 1.48 Å", "move_over_0.5_Å": "2 O and 1 Zn", "bonds_broken": "3 Zn–O", "bonds_made": "1 In–O and 2 Zn–O"}, "atoms_within_3.5_Å_xyz": "H 0.00 0.00 0.00; Zn 1.30 0.55 0.84; Zn -0.95 -1.39 -0.28; Zn 0.94 -0.76 -2.09; O 0.81 -2.31 -0.68; O -1.77 1.86 -0.27; Zn -1.53 0.71 -2.02; O 0.46 1.80 2.07; O 0.77 1.18 -2.49; O -2.66 -0.69 -0.96; O -2.07 -0.31 2.17; O 2.69 1.44 -0.17; Zn -0.69 2.91 0.97; O 2.44 -0.63 1.89; O -0.85 -1.00 -2.92; Zn -0.57 0.59 3.15; Zn 2.43 -2.19 0.54; In -3.25 0.75 0.56; O -1.55 -2.99 0.67; Zn 1.74 2.58 -1.48", "H's_wavenumbers_cm⁻¹": [1654, 855, 525], "highest_filled_Kohn–Sham_level_with_over_8%_on_H,_where_near_or_over_the_valence_edge_eV": {"HSE06": -1.8, "DD-PBE0": -2.51, "HISS": -2.63, "HSE06, relaxed": -1.84}, "formation_energy_eV": {"r²SCAN": 1.57, "HSE06": 1.43, "DD-PBE0": 1.11, "HISS": 1.08, "HSE06, relaxed": 1.4}, "of_which_the_images'_correction_in_r²SCAN_eV": 0.09, "to_add_for_a_free_energy_eV": {"for its H, against 0.05 bar of H₂": {"100 °C": 0.3}}}, {"charge": "−1", "searched_as": "a hydroxyl beside two trapped electrons", "starting_structures": "98, of which 76 gave electrons to the conduction band, 2 went to another place or bonding and 2 trapped their charge elsewhere in the film. The structure given was relaxed from a minimum of another search in this cell", "hydrogen_is": "a hydroxyl", "hydrogen": [{"nearest_O_Å": 0.976, "next_O_Å": 2.09, "between_those_O_Å": 3.04, "nearest_O's_metals": "Zn at 1.96 Å (4 O), Zn at 2.03 Å (4 O), Zn at 2.05 Å (3 O)", "Bader_charge_e": 0.59}], "trapped_electrons": {"of_the_highest_filled_level": "In with 4 O has 19% (and gains 0.75 e), Zn with 3 O has 14% (and gains 0.33 e)", "closest_of_those_metals": "In–Zn at 2.66 Å, against 3.91 in the perfect film"}, "from_the_chosen_site_Å": 3.25, "film's_change": {"furthest_move": "O by 2.41 Å", "move_over_0.5_Å": "2 O, 2 In and 2 Zn", "bonds_broken": "4 In–O and 3 Zn–O", "bonds_made": "4 In–O and 4 Zn–O"}, "atoms_within_3.5_Å_xyz": "H 0.00 0.00 0.00; O -0.64 0.48 0.56; O 1.53 -0.44 -1.36; Zn -1.60 1.57 -0.85; Zn 0.52 1.79 1.64; Zn -1.95 -0.59 1.55; O 1.74 0.28 1.88; Zn 2.67 -0.13 0.17; Zn 1.03 -2.45 -0.86; O 0.04 2.49 -1.56; O -2.43 0.03 -1.71; Zn 0.99 -1.56 2.36; Zn 1.34 1.29 -2.44; O 0.71 -3.00 0.97; Zn -2.30 -1.90 -1.32; O -0.88 -1.73 2.74; O -0.68 -2.87 -1.66; Zn -1.23 0.09 -3.17; O -2.77 -2.05 0.58", "H's_wavenumbers_cm⁻¹": [3522, 904, 856], "trapped_electrons'_Kohn–Sham_level_eV": {"r²SCAN": -0.11, "HSE06": -0.73, "DD-PBE0": -1.41, "HISS": -1.22, "HSE06, relaxed": -0.78}, "formation_energy_eV": {"r²SCAN": 1.16, "HSE06": 0.94, "DD-PBE0": 0.63, "HISS": 0.79, "HSE06, relaxed": 0.92}, "of_which_the_images'_correction_in_r²SCAN_eV": 0.03, "relaxed_at_+1,_in_r²SCAN_at_the_lower_cutoff": {"over_the_form_given_at_+1_eV": 1.69, "film's_furthest_atom_from_its_first_place_Å": 2.57}}], "level_(+1/−1)_from_the_conduction_edge_eV": {"r²SCAN": 1.27, "HSE06": 1.08, "DD-PBE0": 0.77, "HISS": 0.89, "HSE06, relaxed": 1.06}, "that_level_with_each_form_at_−1_eV": {"searched as H⁻ on metal": {"r²SCAN": 1.47, "HSE06": 1.33, "DD-PBE0": 1.01, "HISS": 1.04, "HSE06, relaxed": 1.3}, "searched as a hydroxyl beside two trapped electrons": {"r²SCAN": 1.27, "HSE06": 1.08, "DD-PBE0": 0.77, "HISS": 0.89, "HSE06, relaxed": 1.06}}, "stable_charge_at_the_conduction_edge,_before_any_hop": {"r²SCAN": "+1", "HSE06": "+1", "DD-PBE0": "+1", "HISS": "+1", "HSE06, relaxed": "+1"}, "those_methods_agree_on_it": true, "notes": ["At charge +1, it settled outside the places or the bonding that were searched, and the values are for where it went.", "At charge +1, the film doesn't go back once the defect is undone, but in r²SCAN stays 0.16 eV over where it began.", "In the second form at −1, in r²SCAN, the highest filled level lies over the conduction edge or within 0.3 eV of it, so in a larger cell the band may take its electrons.", "In the second form at −1, the film doesn't go back once the defect is undone, but in r²SCAN stays 1.42 eV over where it began."], "note_on_the_runs": "A run of rough relaxations has up to four, with the time of all and the steps of the longest.", "run_times": ["rough r²SCAN relaxations of a search, in our DFT code, 59 runs (150 to 151 atoms): 57 to 2,211 s each on 4 vCPUs (AMD EPYC, Intel Xeon).", "relaxations with a learned potential, and not DFT, 2 runs (151 atoms): 5 to 6 s each on one shared H100.", "r²SCAN relaxation and single point, in our DFT code, 6 runs (150 to 151 atoms): 118 to 521 s each on 8 vCPUs (AMD EPYC, Intel Xeon).", "single points in HSE06, DD-PBE0, HISS, with the search for lower states, in our DFT code, 2 runs (151 atoms): 44 to 53 s each on one H100.", "HSE06 relaxation and single point, in our DFT code, 2 runs (151 atoms): 32 to 46 s each on one H100.", "r²SCAN force constants by finite differences, in our DFT code, 3 runs (151 atoms): 182 to 639 s each on 8 vCPUs (Intel Xeon).", "single points in HSE06, DD-PBE0, HISS, with the search for lower states, in our DFT code (151 atoms): 2,019 s on 16 vCPUs (Intel Xeon).", "HSE06 relaxation and single point, in our DFT code (151 atoms): 367 s on 16 vCPUs (AMD EPYC).", "the molecule H₂ in each method, in our DFT code (2 atoms): 64 s on one H200.", "rough r²SCAN relaxations of a search, in our DFT code (150 atoms): 7 s on one H200.", "r²SCAN relaxation and single point, in our DFT code (150 atoms): 10 s on one H200.", "single points in HSE06, DD-PBE0, HISS, with the search for lower states, in our DFT code (150 atoms): 33 s on one H200.", "HSE06 relaxation and single point, in our DFT code (150 atoms): 16 s on one H200.", "single points in r²SCAN, HSE06, DD-PBE0, HISS, with the search for lower states, in our DFT code (150 atoms): 91 s on one H200.", "single points in HSE06, with the search for lower states, in our DFT code (150 atoms): 30 s on one H200."]}